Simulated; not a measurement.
{"formula": "FeRh3", "space_group": "Cmmm", "property": "magnetic ground state among collinear orders", "method": {"name": "r²SCAN", "program": "dft", "known_error": "On metals of V to Ni other than oxides and halides in our tests, it told rightly whether a magnet has a net moment or is an antiferromagnet in 82 of 96, made strong magnets' net moments 14% too large on average, and gave moments to 13 of 22 that have no magnetic order. Its competing phases and elements may have used any of our builds. Put on one zero, their energies agreed within 0.13 meV per atom in nine of ten, but about one magnetic run in fifty ended in another state."}, "notes": ["The moments are spins alone, and a site's is that within a sphere whose radius is about 0.4 of its atom's shortest bond.", "A label such as Rh1 counts that element's sites, in the structure's order.", "r²SCAN puts the magnetic metals Cr, Fe and Co too low in energy beside many of their compounds, so one that has been made can seem unstable, most of all where that element is among its competing phases.", "Plain r²SCAN's moments in the antiferromagnetic metals that we tested were about right where the measured ones are large, but 1 to 2 μB too high where those are about 2 μB or less. Plain r²SCAN also gives moments, small or large, to many metals that have no magnetic order."], "caution": "Some of these results are doubtful; see the notes after them.", "values": {"magnetic_order": "antiferromagnetic", "kind_of_order_is_decided_in_this_method": true, "net_moment_μB_per_formula_unit": 0.0, "site_moments_μB": {"Fe": [3.35, -3.35], "Rh1": [0.03, -0.03]}, "list_of_orders": [{"order": "the ground state's order (spins opposed in none of the Fe–Fe pairs at 2.70 Å and all at 4.61 Å)", "energy_meV_per_magnetic_atom": -62}, {"order": "spins opposed in none of the Fe–Fe pairs at 2.70 Å and half at 4.61 Å", "energy_meV_per_magnetic_atom": -43}, {"order": "spins opposed in all of the Fe–Fe pairs at 2.70 Å and none at 4.61 Å", "energy_meV_per_magnetic_atom": -35}, {"order": "spins opposed in half of the Fe–Fe pairs at 2.70 Å and none at 4.61 Å", "energy_meV_per_magnetic_atom": -14.6}, {"order": "parallel spins", "energy_meV_per_magnetic_atom": 0}]}, "structure": {"cell": {"a": 5.374, "b": 7.434, "c": 2.695}, "sites": [["Fe", "2a", 0, 0, 0], ["Rh", "2b", 0.5, 0, 0], ["Rh", "4f", 0.25, 0.25, 0.5]], "relaxed_in": "r²SCAN", "starting_structure": "a calculated one from the Alexandria database"}, "ground_state": {"method": "r²SCAN", "program": "dft", "energy_above_hull_meV_per_atom": 26}, "notes_on_the_results": {"notes": ["By their coarse meshes of k-points, the list's energies can be several meV off.", "Another structure of this formula, one from the Materials Project in space group P6_3/mmc, lies 6 meV per atom below the crystal.", "Spins are parallel out to 2.69 Å, and opposed in all of the Fe–Fe pairs at 4.59 Å and in all at 5.32 Å. The spins form alternating (010) layers, 3.7 Å apart.", "This is the lowest state found from 11 collinear starts. The list's distances and energies, per Fe, are from rougher runs with fewer k-points, on the structure relaxed from parallel spins. With the two compared states relaxed and with the full k-points, this state lies 61 meV per Fe below parallel spins. The list leaves out further states, from −5.0 up."]}}